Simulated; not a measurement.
{"formula": "YRh2Si2", "space_group": "I4/mmm", "property": "shifts of the vibrations at Γ with pressure", "method": {"name": "harmonic modes at Γ, from force constants by perturbation theory in r²SCAN, in cells with 2% less and more volume, with the shape and atoms relaxed", "program": "The DFT code, with our own scripts for the modes and their slopes", "known_error": "In our only test on a metal, Sb, the slope was nearly twice the measured one, while in 14 insulators without moments, half of 62 measured slopes, all under 10 cm⁻¹ per GPa, were met within 0.4."}, "notes": ["A Grüneisen parameter is −d ln ν/d ln V, and a slope is that times the frequency over the bulk modulus, both at zero pressure and 0 K.", "In our tests, two codes' Grüneisen parameters differed by up to 0.15 for lines above 170 cm⁻¹, and mostly by up to 0.4 for those from 90 to 150, and none under 90 was compared. For a line near 90 cm⁻¹ that pressure softens fast, they were −5.9 and −4.4.", "In our tests on 20 non-magnetic metals in r²SCAN, 1.5 times the k-points along each axis changed the highest line's Grüneisen parameter by 3% or less in 18, and by 10 and 14% in the other two.", "The k-points can move a metal's low modes far: in our tests a denser mesh raised one by half in one metal, and made a large imaginary one real in another."], "caution": "Some of these results are doubtful; see the notes after them.", "structure": {"cell": {"a": 4.039, "c": 9.961}, "sites": [["Y", "2a", 0, 0, 0], ["Rh", "4d", 0, 0.5, 0.25], ["Si", "4e", 0, 0, 0.3774]], "relaxed_in": "r²SCAN", "starting_structure": "a calculated one from the Materials Project"}, "values": {"highest_mode_slope_cm-1_per_GPa": 7.2, "highest_mode_gruneisen_parameter": 2.66, "least_gruneisen_parameter_of_modes_from_50_cm-1": 1.22, "modes": [{"frequency_cm-1": 136, "symmetry": "Eu", "allowed_in": "infrared", "gruneisen_parameter": 2.5, "slope_cm-1_per_GPa": 2.1, "kinetic_energy_and_motion": "Y 72%, Rh 27%"}, {"frequency_cm-1": 153, "symmetry": "B1g", "allowed_in": "Raman", "gruneisen_parameter": 1.8, "slope_cm-1_per_GPa": 1.7, "kinetic_energy_and_motion": "Rh 100%"}, {"frequency_cm-1": 164, "symmetry": "A2u", "allowed_in": "infrared", "gruneisen_parameter": 2.3, "slope_cm-1_per_GPa": 2.3, "kinetic_energy_and_motion": "Y 74%, Rh 24%"}, {"frequency_cm-1": 222, "symmetry": "Eg", "allowed_in": "Raman", "gruneisen_parameter": 1.22, "slope_cm-1_per_GPa": 1.6, "kinetic_energy_and_motion": "Rh 79%, Si 21%"}, {"frequency_cm-1": 328, "symmetry": "A2u", "allowed_in": "infrared", "gruneisen_parameter": 1.34, "slope_cm-1_per_GPa": 2.7, "kinetic_energy_and_motion": "Si 82%, Rh 18%; stretches Rh–Si"}, {"frequency_cm-1": 344, "symmetry": "Eu", "allowed_in": "infrared", "gruneisen_parameter": 1.63, "slope_cm-1_per_GPa": 3.4, "kinetic_energy_and_motion": "Si 84%; stretches Rh–Si"}, {"frequency_cm-1": 354, "symmetry": "Eg", "allowed_in": "Raman", "gruneisen_parameter": 1.52, "slope_cm-1_per_GPa": 3.3, "kinetic_energy_and_motion": "Si 79%, Rh 21%; stretches Rh–Si"}, {"frequency_cm-1": 445, "symmetry": "A1g", "allowed_in": "Raman", "gruneisen_parameter": 2.66, "slope_cm-1_per_GPa": 7.2, "kinetic_energy_and_motion": "Si 100%; stretches Si–Si and Rh–Si"}], "bulk_modulus_GPa": 164, "percent_change_of_axes_for_1_percent_of_volume": {"a": 0.32, "c": 0.36}}, "ground_state": {"method": "r²SCAN", "program": "dft", "energy_above_hull_meV_per_atom": 0, "magnetic_order": "none"}, "notes_on_the_results": {"notes": ["If it's really a metal, free electrons largely hide the infrared lines.", "A separate calculation of its harmonic spectrum, by frozen waves, found no imaginary mode at its own wavevectors."]}, "run_times": {"this_property": ["r²SCAN relaxation in a fixed cell, 5 runs (5 atoms, 1,125 k-points): from 15 s (2 steps) to 28 s (3 steps) on 4 vCPUs (Intel Xeon), summing to 1.7 min.", "r²SCAN DFPT Γ-point phonons with their ground state, 3 runs (5 atoms, 1,125 k-points): 74 s to 2.4 min each on 16 vCPUs (Intel Xeon), summing to 5.7 min.", "Together these used 98 vCPU-minutes."]}}